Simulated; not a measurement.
{"formula": "Cr5Sb4", "space_group": "I4/m", "property": "magnetic ground state among collinear orders", "method": {"name": "r²SCAN", "program": "dft", "known_error": "On metals of V to Ni other than oxides and halides in our tests, it told rightly whether a magnet has a net moment or is an antiferromagnet in 82 of 96, made strong magnets' net moments 14% too large on average, and gave moments to 13 of 22 that have no magnetic order. Its competing phases and elements may have used any of our builds. Put on one zero, their energies agreed within 0.13 meV per atom in nine of ten, but about one magnetic run in fifty ended in another state."}, "notes": ["The moments are spins alone, and a site's is that within a sphere whose radius is about 0.4 of its atom's shortest bond.", "A label such as Cr1 counts that element's sites, in the structure's order.", "The values with spin–orbit coupling rest on a further run, with no atom moved and the spins started along c. All the others leave it out.", "r²SCAN puts the magnetic metals Cr, Fe and Co too low in energy beside many of their compounds, so one that has been made can seem unstable, most of all where that element is among its competing phases.", "Plain r²SCAN's moments in the antiferromagnetic metals that we tested were about right where the measured ones are large, but 1 to 2 μB too high where those are about 2 μB or less. Plain r²SCAN also gives moments, small or large, to many metals that have no magnetic order.", "r²SCAN's large moments on Cr made several metals' volumes over 5% too large in our tests."], "caution": "Some of these results are doubtful; see the notes after them.", "structure": {"cell": {"a": 9.907, "c": 3.821}, "sites": [["Cr", "2a", 0, 0, 0], ["Cr", "8h", 0.3175, 0.3916, 0], ["Sb", "8h", 0.0651, 0.278, 0]], "relaxed_in": "r²SCAN", "starting_structure": "a guess, made by putting other elements into another crystal's structure, and relaxing or resizing it with learned potentials"}, "values": {"magnetic_order": "antiferromagnetic", "kind_of_order_is_decided_in_this_method": true, "net_moment_μB_per_formula_unit": 0.0, "site_moments_μB": {"Cr1": [3.23, -3.23], "Cr2": [3.26, -3.26], "Sb": [0.09, -0.09]}, "with_spin_orbit": {"sizes_of_spin_moments_μB": {"Cr": 3.26}}, "without_it_on_the_same_k_points": {"sizes_of_spin_moments_μB": {"Cr": 3.26}}, "list_of_orders": [{"order": "the ground state's order (spins opposed in all of the Cr1–Cr2 pairs at 2.84 Å and all of the Cr2–Cr2 pairs at 3.65 Å)", "energy_meV_per_magnetic_atom": -238}, {"order": "spins opposed in all of the Cr1–Cr2 pairs at 2.84 Å and none of the Cr2–Cr2 pairs at 3.65 Å", "energy_meV_per_magnetic_atom": -189}, {"order": "spins opposed in half of the Cr1–Cr2 pairs at 2.84 Å and none of the Cr2–Cr2 pairs at 3.65 Å", "energy_meV_per_magnetic_atom": -147}, {"order": "parallel spins", "energy_meV_per_magnetic_atom": 0}]}, "ground_state": {"method": "r²SCAN", "program": "dft", "energy_above_hull_meV_per_atom": 124}, "notes_on_the_results": {"notes": ["By their coarse meshes of k-points, the list's energies can be several meV off.", "Spins are opposed in all of the Cr1–Cr2 pairs at 2.84 Å and in none of the Cr2–Cr2 pairs at 2.97 Å. The spins form alternating (001) layers, 1.9 Å apart.", "This is the lowest state found from 18 collinear starts. The list's distances and energies, per Cr, are from rougher runs with fewer k-points, on one structure close to the final one. With the two compared states relaxed and with the full k-points, this state lies 25 meV per Cr below the state that parallel spins led to. Some spins of a parallel start turned over by themselves, so there is no relaxed parallel state to compare with. The list leaves out further states, from −120 up."]}}